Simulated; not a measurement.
{"formula": "La6Rh3Au", "space_group": "P2_1/m", "property": "relaxed structure and formation energy", "method": {"name": "r²SCAN", "program": "dft", "known_error": "On alloys and other crystals with few anions or none in our tests, it missed measured formation enthalpies by 0.05 eV per atom and volumes by 1.5% on average. Its competing phases and elements may have used any of our builds. Put on one zero, their energies agreed within 0.13 meV per atom in nine of ten, but about one magnetic run in fifty ended in another state."}, "notes": ["The values with spin–orbit coupling rest on a further run, with no atom moved. All the others leave it out.", "The hull is built from a list of measured and predicted phases of these elements, in the same method. Most of those were relaxed by a learned potential and then loosely by DFT, which in a few left the potential's cell as it was.", "In our tests the cohesive energies of 22 transition metals missed by 0.4 eV per atom on average, and a compound carries its elements' errors in proportion.", "The states at the Fermi level are averaged over about 0.1 eV.", "A label such as La1 counts that element's sites, in the structure's order.", "The formation energy is relative to double hcp La, fcc Rh and fcc Au.", "Our list of phases has no other structure of this formula, so none was compared."], "values": {"formation_energy_eV_per_atom": -0.706, "energy_above_hull_meV_per_atom": 10, "cohesive_energy_eV_per_atom": 5.04, "band_gap_eV": 0.0, "states_at_fermi_level_per_eV_per_atom": 0.57, "unenhanced_sommerfeld_coefficient_mJ_per_K2_per_mol_of_atoms": 1.34, "density_g_per_cm3": 7.49, "volume_Å3_per_atom": 29.7, "magnetic_order": "none", "formation_energy_with_spin_orbit_eV_per_atom": -0.707, "band_gap_with_spin_orbit_eV": 0.0, "states_at_fermi_level_with_spin_orbit_per_eV_per_atom": 0.58, "dimensions_of_bonding": 3, "is_polar": false, "nearest_neighbours_Å": {"La–Rh": 2.79, "La–Au": 3.19}, "neighbours": {"La1": "2 Rh at 2.92 Å, 3 Au (2 at 3.19 and 1 at 3.22 Å) and 5 La (1 at 3.85 and 4 at 3.97 Å)", "La2": "3 Rh (2 at 2.90 and 1 at 2.96 Å), 2 Au at 3.29 Å and 6 La at 3.80 to 3.97 Å", "La3": "3 Rh (1 at 2.91 and 2 at 2.92 Å), 2 Au at 3.27 Å and 4 La (1 at 3.85, 1 at 3.87 and 2 at 3.90 Å)", "La4": "4 Rh (2 at 2.86, 1 at 3.03 and 1 at 3.04 Å)", "La5": "3 Rh (2 at 2.79 and 1 at 2.95 Å), 10 La at 3.79 to 4.20 Å and 1 Au at 4.13 Å", "La6": "3 Rh (2 at 2.82 and 1 at 2.85 Å) and 6 La at 3.70 to 3.85 Å", "Rh1, Rh2 and Rh3": "6 La at 2.79 to 3.04 Å [octahedron, angles 82 to 107°]", "Au": "8 La (7 at 3.19 to 3.29 and 1 at 4.13 Å)"}, "lowest_mixture_of_other_formulas": [{"formula": "La4Rh3", "space_group": "I-43d", "share_of_atoms": 0.467, "formation_energy_eV_per_atom": -0.736, "structure_is_from": "the Materials Project"}, {"formula": "La5RhAu2", "space_group": "Pnma", "share_of_atoms": 0.4, "formation_energy_eV_per_atom": -0.709, "structure_is_by_analogy": true}, {"formula": "La5Rh3", "space_group": "P-1", "share_of_atoms": 0.133, "formation_energy_eV_per_atom": -0.67, "structure_is_from": "Alexandria"}], "energy_above_that_mixture_meV_per_atom": 10}, "structure": {"cell": {"a": 12.057, "b": 4.201, "c": 12.535, "beta": 110.71}, "sites": [["La", "2e", 0.0473, 0.25, 0.3818], ["La", "2e", 0.2423, 0.25, 0.7813], ["La", "2e", 0.4037, 0.25, 0.5659], ["La", "2e", 0.4417, 0.25, 0.1049], ["La", "2e", 0.741, 0.25, 0.7354], ["La", "2e", 0.9055, 0.25, 0.0546], ["Rh", "2e", 0.0002, 0.25, 0.7898], ["Rh", "2e", 0.4203, 0.25, 0.3396], ["Rh", "2e", 0.6676, 0.25, 0.0512], ["Au", "2e", 0.8027, 0.25, 0.4318]], "relaxed_in": "r²SCAN", "before_relaxation": {"source": "a calculated one from the Alexandria database", "space_group": "P2_1/m", "cell": {"a": 12.115, "b": 4.213, "c": 12.507, "beta": 110.51}, "sites": [["La", "2e", 0.0452, 0.25, 0.3814], ["La", "2e", 0.2422, 0.25, 0.7817], ["La", "2e", 0.4032, 0.25, 0.5654], ["La", "2e", 0.4439, 0.25, 0.1081], ["La", "2e", 0.7427, 0.25, 0.7323], ["La", "2e", 0.9026, 0.25, 0.0508], ["Rh", "2e", 0.001, 0.25, 0.7907], ["Rh", "2e", 0.4215, 0.25, 0.3403], ["Rh", "2e", 0.6666, 0.25, 0.0509], ["Au", "2e", 0.8018, 0.25, 0.4321]]}}, "notes_on_the_results": {"notes": ["DFT reaches this structure both by itself and after a learned potential has taken the relaxation's first steps. No distortion of lower symmetry was looked for, except any that an order of spins or orbitals brings, so the crystal may be unstable against one.", "No lower state came from starting with parallel spins."]}, "run_times": {"relaxation_and_ground_state": ["The learned potential PET-MAD, first guess at the structure, which DFT may not use (20 atoms): 12 s on 4 vCPUs (Intel Xeon).", "r²SCAN single point, 5 runs (20 atoms): from 51 s (60 k-points, light settings) to 3.6 min (60 k-points, spin-polarised, light settings) on 4 vCPUs (Intel Xeon), summing to 10 min.", "r²SCAN single point (20 atoms, 60 k-points, spin-polarised, light settings): 34 s on 16 vCPUs (AMD EPYC).", "r²SCAN relaxation (20 atoms, 72 k-points, 7 steps): 30 s on 16 vCPUs (AMD EPYC).", "r²SCAN relaxation (20 atoms, 32 k-points, 5 steps): 59 s on 4 vCPUs (Intel Xeon 6975P-C).", "r²SCAN single point with band energies (20 atoms, 84 k-points, bands at 148 k-points): 5 s on one H100 GPU.", "r²SCAN single point with density of states (20 atoms, 48 k-points, 384-point k-mesh for the density of states): 66 s on 16 vCPUs (Intel Xeon).", "r²SCAN+SOC single point with density of states (20 atoms, 48 k-points, 384-point k-mesh for the density of states): 9 s on one H100 GPU.", "Together these used 79 vCPU-minutes and 13 s of an H100."]}}